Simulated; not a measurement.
{"formula": "ZnSiO3", "space_group": "C2/c", "property": "point defect", "of": {"defect": "Li on Zn's site", "site": ["Zn", "4e", 0, 0.766, 0.25]}, "method": {"name": "HSE06 supercell at one k-point, with the atoms held where r²SCAN left them after a search in PBEsol, and corrected for its size", "program": "VASP 6.6.1, with our DFT code for the band gap and the permittivities, and pydefect 0.10.1 for the correction", "known_error": "Only two deep acceptors' levels were checked, which were 0.06 and 0.13 eV deeper than measured; it binds localised holes less deeply than our study in r²SCAN, by up to 2 eV in the widest gaps."}, "notes": ["Only the nearest neighbours are listed, so longer bonds may be left out.", "The remaining notes are on the crystal's structure and ground state.", "The measured crystal that matches it was made under high pressure, and may be only metastable at normal pressure.", "The gap in r²SCAN is typically 20 to 30% too narrow, by our tests."], "caution": "Some of these results are doubtful; see the notes after them.", "values": {"host_band_gap_eV": 5.54, "stable_charges": [0, -1], "further_charges_may_be_stable": true, "transition_levels": [{"charges": "0/-1", "above_valence_band_eV": 0.83, "below_conduction_band_eV": 4.72}]}, "structure": {"cell": {"a": 9.8, "b": 9.204, "c": 5.294, "beta": 111.72}, "sites": [["Zn", "4e", 0, 0.109, 0.25], ["Zn", "4e", 0, 0.766, 0.25], ["Si", "8f", 0.1976, 0.4154, 0.2334], ["O", "8f", 0.1207, 0.2606, 0.1253], ["O", "8f", 0.1231, 0.0865, 0.644], ["O", "8f", 0.1448, 0.4735, 0.4737]], "relaxed_in": "r²SCAN", "starting_structure": "a measured one from the Crystallography Open Database"}, "ground_state": {"method": "r²SCAN", "program": "our DFT code", "energy_above_hull_meV_per_atom": 28, "magnetic_order": "none"}, "notes_on_the_results": {"notes": ["Charges from +1 to −1 were calculated, in a supercell of 80 atoms whose images lie 9.8 Å apart. There, at one mean-value k-point, away from Γ, VASP relaxed seven defect structures with PBEsol, and then, with r²SCAN, the best at each charge that the defect held. A relaxation stops, often at its first step in the second functional, once it is predicted to gain under 4 meV more in the first or 8 meV in the second, and that gain is counted. One that runs out of steps may have up to 50 meV left. The size correction (after Kumagai and Oba) uses a static permittivity of 6.1 to 9.9 by axis. Of two sites it is on the one that is lowest at a charge of −1, by 0.14 eV in PBEsol. Its other charges were started only there, and on another site its levels may differ.", "VASP then ran HSE06 on two of the defect's structures and on the perfect cell, with the atoms held. Those are the states that were stable in r²SCAN or might become so, and the hybrid hasn't tested any other charge. The valence-band top is the perfect cell's highest level, moved by r²SCAN's step from its k-point to the true top, and the gap of 5.5 eV is HSE06's by our DFT code.", "As the Fermi level rises through the gap, the defect's charge goes from 0 to −1. (0/−1) lies 0.83 eV above the valence-band top and 4.72 eV below the conduction-band bottom. No positive state was found to be stable in the gap (but no starting structure put a second hole into the first one's distortion).", "Counting from the valence-band top, the study from r²SCAN's energies, in the same gap, has (0/−1) at 1.55 eV. That study's energy at a charge of 0 isn't plain r²SCAN's, whose self-interaction tends to spread a carrier. The trapped hole's energy is taken from its orbital, as calculated in the same structure without that carrier.", "At a charge of −1, it has 4 O at 1.97 Å, where Zn had 4 O at 1.91 to 2.03 Å. At a charge of 0, with one unpaired electron and 81% of the atoms' spin on one O, it has 4 O at 1.89 to 2.11 Å, where Zn had 4 O at 1.91 to 2.03 Å.", "With self-interaction taken out, the study in r²SCAN traps a hole 1.55 eV from the valence-band top, at a charge of 0. Methods can differ by half an eV or more on such a carrier, even on one structure.", "HSE06 often makes so wide a gap too narrow, by a few tenths of an eV or, in the widest, by over 2 eV, so levels may lie further from one edge or both than is given, and one just inside the true gap may be missed."]}, "run_times": {"this_property": ["Our DFT code, r²SCAN single point (20 atoms, 45 k-points): 14 s on 4 vCPUs (Intel Xeon Platinum 8259CL).", "Our DFT code, HSE06 single point with band energies (20 atoms, 24 k-points, bands at 1 k-point): 40 s on 16 vCPUs (AMD EPYC).", "Our DFT code, r²SCAN single point with band energies (20 atoms, 90 k-points, bands at 4 k-points): 15 s on 4 vCPUs (AMD EPYC).", "Our DFT code, r²SCAN DFPT Γ-point phonons, permittivity and Born charges with their ground state (20 atoms, 45 k-points, further k-points of its own for the field's response): 4 s on one H100 GPU.", "pydefect, finite-size charge corrections, 14 runs: 2 to 3 s each on 4 vCPUs (AMD EPYC), summing to 33 s.", "Its runs, timed or not, include those on the perfect crystal, and the semilocal search for the defect's structures."]}}